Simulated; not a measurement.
{"formula": "LiAg2NpCl8", "space_group": "P2/m", "property": "band gap", "method": {"name": "HSE06, without phonons or spin–orbit coupling", "program": "dft", "known_error": "We have no test on such magnets, and in our tests on four magnetic dioxides of actinides HSE06 missed the measured gap by 0.3 eV on average."}, "notes": ["The least direct gap is taken within one spin.", "HSE06 with spin–orbit coupling isn't set up here for magnets.", "Spin–orbit coupling, which is left out, splits a partly filled f shell, and may change this gap markedly.", "Coordinates of k are in the reciprocal axes of the conventional cell.", "The remaining notes are on the crystal's structure and ground state.", "A partly filled 5f shell has several states in r²SCAN, and a calculation can end in one that is up to 0.1 eV per atom above the lowest, with another gap and another ranking of the magnetic orders.", "The ground state's moments on neptunium are the spins alone, without the orbital moments that spin–orbit coupling brings. The real moments on neptunium, and their order, may be quite different, or they may vanish.", "Without a U, r²SCAN+rVV10 can turn an insulating oxide or halide with moments into a metal.", "r²SCAN+rVV10 can give a metal moments that are too large, or that the real one lacks, and can choose the wrong order."], "caution": "The crystal's structure or ground state is in some doubt; see the notes after the results.", "values": {"band_gap_eV": 0.09, "gap_type": "indirect", "valence_top_at": "Γ", "conduction_bottom_at": "zone-boundary point k = (0.5, 0, −0.5)", "least_direct_gap_eV": 0.16, "least_direct_gap_at": "Γ", "band_gap_with_spin_orbit_eV": null}, "structure": {"cell": {"a": 6.039, "b": 7.545, "c": 6.464, "beta": 94.73}, "sites": [["Li", "1a", 0, 0, 0], ["Ag", "2l", 0.5, 0.2287, 0.5], ["Np", "1b", 0, 0.5, 0], ["Cl", "2m", 0.2402, 0, 0.3399], ["Cl", "2n", 0.2669, 0.5, 0.3496], ["Cl", "4o", 0.2334, 0.2501, 0.8535]], "relaxed_in": "r²SCAN+rVV10", "starting_structure": "a calculated one from the Alexandria database"}, "ground_state": {"method": "r²SCAN+rVV10", "program": "dft", "energy_above_hull_meV_per_atom": 27, "band_gap_eV": 0.0, "band_gap_with_spin_orbit_eV": 0.0, "magnetic_order": "ferromagnetic", "kind_of_order_is_decided_in_this_method": false}, "notes_on_the_results": {"notes": ["Both edges belong to the majority spin.", "The remaining notes are on the crystal's structure and ground state.", "The magnetic order is undecided, since the lowest states are too close to rank with confidence.", "The magnetic order is in doubt, since the runs that ranked the orders may have filled the orbitals differently.", "The ground state's Fermi level lies about 0.2 eV below a gap of about 0.9 eV, with 1 hole between them for every 12 atoms. r²SCAN puts the filled 5f levels of neptunium too high and the empty ones too low, which can close a gap, and then makes its magnetic order unreliable.", "Spin–orbit coupling takes the ground state's density of states at the Fermi level from 0.10 to 0.29 per eV per atom."]}, "run_times": {"this_property": ["HSE06 single point with band energies, 2 runs (12 atoms, 60 k-points, spin-polarised): 8.0 min (bands at 5 k-points) and 11 min (bands at 7 k-points) on 16 vCPUs (Intel Xeon).", "HSE06 single point with band energies (12 atoms, 60 k-points, bands at 7 k-points, spin-polarised): 4.1 min on 32 vCPUs (Intel Xeon).", "PBEsol+U single point, 2 runs (12 atoms, 8 k-points, spin-polarised): 19 to 35 s each on 4 vCPUs (Intel Xeon).", "PBEsol+U search for the lowest filling of the orbitals (12 atoms, 8 k-points, spin-polarised, light settings): 2.5 min on 4 vCPUs (Intel Xeon).", "Together these used 7.5 vCPU-hours."]}}